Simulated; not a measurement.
{"formula": "Hf2NiAu3Al2", "space_group": "P3m1", "property": "Mössbauer parameters", "of": {"nucleus": "197Au"}, "method": {"name": "r²SCAN", "program": "dft", "known_error": "Those of linear gold(I) were 11 to 38% too small, and those of square-planar gold(III) up to 1.9 mm/s off, most of all where the measured one is near zero."}, "notes": ["Spin–orbit coupling is left out, which can move the gradients at and beside Hf and Au. In our tests it moved some heavy elements' by next to nothing, and Bi's in Bi₂Se₃ by over half.", "The line was fitted to shifts from −1.47 to +2.45 mm/s, so one outside that range may be further off."], "structure": {"cell": {"a": 4.336, "c": 8.445}, "sites": [["Hf", "1a", 0, 0, 0], ["Hf", "1b", "1/3", "2/3", 0.4839], ["Ni", "1a", 0, 0, 0.3171], ["Au", "1a", 0, 0, 0.6382], ["Au", "1b", "1/3", "2/3", 0.1633], ["Au", "1b", "1/3", "2/3", 0.8337], ["Al", "1c", "2/3", "1/3", 0.2751], ["Al", "1c", "2/3", "1/3", 0.7321]], "relaxed_in": "r²SCAN", "starting_structure": "a calculated one from the Open Quantum Materials Database"}, "values": {"sites": {"Au1": {"isomer_shift_mm_per_s": null, "quadrupole_splitting_mm_per_s": -0.17, "Vzz_1e21_V_per_m2": -1.61, "asymmetry": 0, "Vzz_axis": "along c (towards a neighbouring Ni)"}, "Au2": {"isomer_shift_mm_per_s": null, "quadrupole_splitting_mm_per_s": 0.53, "Vzz_1e21_V_per_m2": 4.95, "asymmetry": 0, "Vzz_axis": "along c (along its bonds to Au and Hf)"}, "Au3": {"isomer_shift_mm_per_s": null, "quadrupole_splitting_mm_per_s": -0.23, "Vzz_1e21_V_per_m2": -2.17, "asymmetry": 0, "Vzz_axis": "along c (along its bonds to Au and Hf)"}}}, "ground_state": {"method": "r²SCAN", "program": "dft", "energy_above_hull_meV_per_atom": 60, "magnetic_order": "none"}, "notes_on_the_results": {"notes": ["The parameters are for atoms at rest. Velocities are for the γ ray of 77.3 keV. The splitting has the sign of eQVzz, for the ground level's tabulated quadrupole moment Q of +547 mb (Stone, IAEA, INDC(NDS)-0833, 2021). A site's number counts its element's sites in the structure's order.", "At Au1 the isomer shift comes out as +4.50 mm/s.", "At Au2 the isomer shift comes out as +4.54 mm/s.", "At Au3 the isomer shift comes out as +4.29 mm/s.", "By Löwdin's projections in the DFT code, Au1's d orbitals hold 9.52 electrons, and dxy + dx²−y² − (dxz + dyz)/2 − dz² is −0.01, with z along the axis of Vzz; Au2's d orbitals hold 9.47 electrons, and dxy + dx²−y² − (dxz + dyz)/2 − dz² is +0.03, with z along the axis of Vzz; Au3's d orbitals hold 9.52 electrons, and dxy + dx²−y² − (dxz + dyz)/2 − dz² is +0.01, with z along the axis of Vzz. These counts move charge from anions to cations, so they compare only between sites with like neighbours, and to about 0.03 electron. A positive imbalance makes Vzz more positive, but uneven p orbitals, which aren't counted, often outweigh it.", "The isomer shift is against a source in Pt, from the density at the nucleus by a straight line that is fitted to the measured shifts of 12 sites. It misses those by nearly a fifth of their range, so the shift isn't given as a value."]}, "run_times": {"this_property": ["r²SCAN single point with electric field gradients (8 atoms, 3,630 k-points): 3.4 min on 4 vCPUs (Intel Xeon).", "r²SCAN single point with electric field gradients on a coarser k-mesh as a check (8 atoms, 1,800 k-points): 60 s on 4 vCPUs (Intel Xeon).", "r²SCAN single point (8 atoms, 882 k-points): 42 s on 4 vCPUs (AMD EPYC).", "Together these used 20 vCPU-minutes."]}}